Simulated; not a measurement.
{"material": "amorphous SiO₂/largely crystalline HfO₂ with an oxide layer of Yb", "family": "dipole layers between amorphous silica and largely crystalline hafnia", "design": {"dopant": "Yb", "codopant": null, "share": 50}, "added_cations_1e14_per_cm2": {"Yb": 7.26}, "method": "Learned potentials made this structure. NEP89 quenched the two films, and PET-MAD relaxed them, and then, with every mass set to 25 u, melted the middle of the stack at 5000 K, held it at 3200 K for 4.5 ps, cooled it to 1400 K in 9 ps and then to 100 K, and relaxed it. r²SCAN in VASP at 420 eV (PAW, Γ point, dipole correction) then relaxed it for up to 12 steps, towards 0.12 eV/Å. Atoms tagged 0 stayed where the potentials put them, and those tagged 2 moved as one body. A threshold shift is the vacuum step of a blank, which is the same stack with a layer of HfO₂, less this stack's. The learned potential is poor for open 4f shells, so it melted Lu in place of Yb, and only the DFT relaxation tells the two apart. There Yb is trivalent, with its 4f electrons held in the core, so their levels are left out of the gap. Our DFT code has no PAW file of Eu, Gd or Yb with 4f in the core, so VASP calculated these cells. The undoped ones are our DFT code's.", "check_against_measurements": "This method missed its check: for six elements, differences between mean shifts were 0.32 V off, where 0.25 was allowed and predicting no change gives 0.44. That supports a large change's direction, and not its size. The other quantities are unchecked. No measured shift was compared for Yb.", "limits": "There is no silicon channel, gate metal or fixed charge, and the layer was put at the interface by hand. The potentials have no explicit long-range electrostatics. PET-MAD's energies favour large dipoles more than r²SCAN's do, so it probably exaggerates differences between layers. The slab's free faces can set its gap. The melt's height is fixed by an assumed volume for each oxide, which the added thickness mostly repeats.", "note": "This is one small glass. Its step scatters from glass to glass by 0.6 to 1.2 V, depending on the layer, so only the mean of many is a prediction. A state's shares are of its weight inside VASP's PAW spheres, and another division would give other shares.", "zero_of_the_shifts": "The blank only adds HfO₂ to HfO₂, which should shift nothing, yet its vacuum step lies 0.26 ± 0.05 V from that of the stack with no layer, for an unknown cause. So the zero of these shifts is unsure by about that much, and those from the blank were mostly more negative than the measured ones.", "threshold_shift_of_all_cells_V": {"mean": -0.272, "standard_error": 0.088, "cells": 127, "mean_from_the_stack_with_no_layer": -0.004}, "r2SCAN": {"vacuum_step_hafnia_less_silica_eV": -1.532, "slab_gap_eV": 4.534, "highest_filled_state_shares": {"Si": 0.0, "O": 0.95, "Hf": 0.05, "Yb": 0.0}, "lowest_empty_state_shares": {"Si": 0.0, "O": 0.15, "Hf": 0.82, "Yb": 0.03}, "threshold_shift_V": -0.773, "largest_force_left_eV_per_angstrom": 0.237, "dopants": {"Yb": {"effective_coordination_number": 5.31, "oxygen_bond_angstrom": 2.226, "share_of_its_oxygens_on_Si": 0.65, "share_of_its_oxygens_on_Hf": 0.5}}, "Si_O_Si_bridges": 37, "oxygens_on_one_Si": 22, "O_O_bonds": 0}, "structure_from_the_learned_potentials": {"cell_angstrom": [10.5, 10.5, 29.0], "elements": "Si O Si Si Si O O Si O O Si O O O O O Si O Si O O O O Si O Si Si O O O O Si O O O Si Si Si O O O Si Si Si Si O Si O O O O O O Si O O Si O O O O O O O O O Si O O Si O O Hf Hf O O O O Hf O Hf O O O O O O O Hf O O O O Hf Hf O O O Hf Hf O O Hf Hf O O O Hf O O O O O O O Hf Hf O Hf O O O O O O O O Hf O Hf O Hf Hf O O Hf O Hf O Hf O Hf Hf O O Yb O Yb O O O Yb Yb Yb O Yb O O O O O Yb O Yb", "tags": "00010100000110000111010101100011010000111011011010101100001101001110101121222121112211121121222212212221221122112221221111221112121121122122111111111111111111111111", "positions_angstrom": [[4.517, 4.554, 6.206], [3.075, 4.313, 6.899], [4.161, 9.939, 6.223], [6.406, 6.705, 11.047], [8.043, 7.101, 6.288], [4.114, 0.587, 10.318], [4.951, 3.144, 5.549], [3.866, 0.668, 8.704], [1.1, 3.578, 8.566], [8.564, 9.489, 8.654], [5.426, 1.963, 6.566], [7.167, 0.253, 10.38], [6.795, 2.618, 11.563], [9.339, 2.092, 8.294], [1.422, 2.11, 6.458], [8.844, 5.83, 5.692], [1.598, 0.598, 7.039], [5.629, 0.348, 12.489], [2.69, 3.427, 12.711], [6.88, 8.151, 10.442], [9.036, 8.365, 6.35], [0.411, 6.927, 14.983], [6.899, 2.22, 7.132], [7.548, 1.427, 15.529], [2.257, 0.732, 8.518], [4.301, 5.817, 13.114], [7.922, 9.346, 10.106], [7.51, 6.721, 7.786], [4.508, 1.939, 7.92], [8.569, 0.456, 6.397], [5.787, 7.361, 15.142], [8.963, 9.665, 12.733], [5.689, 4.797, 7.313], [5.338, 4.779, 13.891], [2.621, 10.382, 6.004], [6.006, 6.187, 8.085], [9.541, 4.578, 6.408], [8.461, 1.982, 6.913], [10.364, 9.189, 13.383], [5.866, 5.964, 9.687], [2.258, 3.65, 14.278], [9.264, 9.726, 7.187], [2.699, 0.524, 16.175], [6.844, 6.448, 15.899], [1.624, 3.633, 7.013], [1.246, 3.182, 12.001], [6.982, 1.071, 11.768], [5.227, 0.574, 5.751], [5.143, 6.842, 12.11], [0.638, 4.596, 6.148], [0.088, 5.681, 12.047], [5.017, 7.252, 7.364], [8.162, 6.035, 14.851], [4.04, 0.597, 11.957], [9.304, 4.631, 8.041], [4.519, 5.859, 5.215], [5.155, 7.275, 5.738], [0.322, 10.137, 7.232], [0.301, 0.192, 19.803], [3.568, 2.071, 12.475], [6.736, 7.377, 5.354], [9.461, 3.612, 13.175], [4.384, 8.617, 5.316], [4.37, 9.854, 7.862], [7.827, 8.66, 13.363], [9.717, 3.622, 10.489], [10.39, 4.106, 11.898], [8.979, 3.137, 5.891], [6.935, 10.397, 15.64], [10.008, 3.449, 8.926], [0.158, 4.337, 16.102], [6.98, 2.265, 16.812], [3.696, 2.988, 22.265], [1.885, 6.63, 19.588], [8.939, 1.577, 21.78], [3.698, 1.616, 23.739], [1.949, 4.106, 21.963], [7.711, 7.368, 16.967], [0.197, 2.991, 22.26], [7.202, 2.681, 20.05], [5.417, 1.425, 19.598], [10.062, 7.457, 17.793], [5.444, 1.577, 21.779], [3.694, 6.876, 23.71], [3.752, 5.532, 19.595], [0.287, 8.06, 20.098], [3.724, 1.738, 16.211], [1.951, 9.362, 21.951], [5.449, 6.707, 19.682], [9.129, 1.491, 15.394], [7.196, 4.436, 23.784], [0.236, 5.402, 19.926], [3.693, 4.434, 23.785], [0.199, 8.246, 22.231], [5.444, 5.584, 23.349], [8.945, 4.103, 21.968], [5.403, 10.485, 18.036], [3.702, 9.672, 23.769], [8.949, 0.321, 23.357], [0.355, 9.205, 18.403], [5.444, 4.104, 21.973], [0.198, 4.436, 23.778], [7.199, 8.242, 22.235], [3.445, 3.994, 18.338], [0.196, 6.876, 23.703], [5.442, 6.831, 21.757], [3.617, 2.716, 20.131], [0.184, 3.951, 18.5], [5.454, 9.36, 21.954], [1.948, 6.836, 21.753], [3.38, 9.541, 15.849], [3.818, 4.663, 16.52], [7.194, 1.618, 23.741], [0.2, 9.673, 23.769], [0.198, 1.617, 23.73], [8.94, 1.173, 19.673], [3.7, 8.243, 22.233], [7.194, 6.876, 23.712], [7.331, 3.751, 18.221], [6.904, 5.392, 19.464], [8.972, 10.009, 18.142], [5.282, 3.095, 18.292], [8.94, 6.832, 21.754], [7.203, 9.673, 23.774], [7.18, 8.043, 19.924], [6.527, 4.992, 16.582], [7.141, 0.198, 19.742], [1.948, 5.584, 23.342], [1.751, 5.332, 17.94], [7.194, 2.99, 22.266], [9.102, 2.566, 18.26], [3.753, 9.23, 18.366], [8.946, 5.584, 23.344], [3.695, 8.035, 20.105], [8.981, 5.049, 17.973], [5.451, 0.322, 23.358], [1.952, 1.579, 21.778], [9.621, 6.199, 16.334], [8.949, 9.361, 21.952], [1.952, 0.322, 23.355], [5.314, 7.925, 18.067], [1.963, 1.396, 19.686], [7.035, 9.267, 18.187], [2.086, 8.053, 18.107], [3.447, 4.749, 12.17], [9.329, 6.911, 13.15], [8.303, 0.653, 12.695], [8.914, 6.583, 19.566], [3.216, 6.662, 14.011], [9.143, 9.154, 11.176], [0.252, 2.701, 20.174], [2.142, 5.434, 15.505], [5.944, 9.217, 14.256], [7.231, 3.986, 13.027], [3.25, 9.916, 12.722], [0.214, 2.592, 14.755], [7.576, 5.949, 11.902], [1.839, 2.741, 18.155], [1.486, 0.634, 15.081], [2.023, 0.124, 17.724], [6.758, 2.348, 14.391], [5.21, 3.246, 15.738], [3.649, 0.205, 19.791], [1.931, 9.071, 14.124]]}, "structure_after_r2SCAN": {"cell_angstrom": [10.5, 10.5, 29.0], "elements": "Si O Si Si Si O O Si O O Si O O O O O Si O Si O O O O Si O Si Si O O O O Si O O O Si Si Si O O O Si Si Si Si O Si O O O O O O Si O O Si O O O O O O O O O Si O O Si O O Hf Hf O O O O Hf O Hf O O O O O O O Hf O O O O Hf Hf O O O Hf Hf O O Hf Hf O O O Hf O O O O O O O Hf Hf O Hf O O O O O O O O Hf O Hf O Hf Hf O O Hf O Hf O Hf O Hf Hf O O Yb O Yb O O O Yb Yb Yb O Yb O O O O O Yb O Yb", "tags": "00010100000110000111010101100011010000111011011010101100001101001110101121222121112211121121222212212221221122112221221111221112121121122122111111111111111111111111", "positions_angstrom": [[4.517, 4.554, 6.206], [3.075, 4.313, 6.899], [4.161, 9.939, 6.223], [6.376, 6.959, 10.919], [8.043, 7.101, 6.288], [4.154, 0.647, 10.3], [4.951, 3.144, 5.549], [3.866, 0.668, 8.704], [1.1, 3.578, 8.566], [8.564, 9.489, 8.654], [5.426, 1.963, 6.566], [7.252, 0.51, 10.25], [6.915, 2.959, 11.406], [9.339, 2.092, 8.294], [1.422, 2.11, 6.458], [8.844, 5.83, 5.692], [1.598, 0.598, 7.039], [5.8, 0.715, 12.384], [2.763, 3.676, 12.52], [6.705, 8.421, 10.289], [9.036, 8.365, 6.35], [0.61, 7.445, 14.73], [6.899, 2.22, 7.132], [7.664, 1.802, 15.421], [2.257, 0.732, 8.518], [4.367, 6.094, 12.945], [7.861, 9.52, 10.068], [7.51, 6.721, 7.786], [4.508, 1.939, 7.92], [8.569, 0.456, 6.397], [5.829, 7.703, 14.786], [9.022, 10.029, 12.683], [5.689, 4.797, 7.313], [5.465, 5.085, 13.678], [2.621, 10.382, 6.004], [6.006, 6.187, 8.085], [9.541, 4.578, 6.408], [8.461, 1.982, 6.913], [10.496, 9.573, 13.153], [5.868, 6.036, 9.678], [2.231, 3.955, 14.045], [9.264, 9.726, 7.187], [2.824, 0.963, 15.83], [6.976, 6.881, 15.509], [1.624, 3.633, 7.013], [1.381, 3.478, 11.691], [7.122, 1.412, 11.595], [5.227, 0.574, 5.751], [5.139, 7.132, 11.949], [0.638, 4.596, 6.148], [0.078, 5.91, 11.821], [5.017, 7.252, 7.364], [8.308, 6.46, 14.484], [4.184, 0.832, 11.92], [9.304, 4.631, 8.041], [4.519, 5.859, 5.215], [5.155, 7.275, 5.738], [0.322, 10.137, 7.232], [0.409, 0.86, 19.43], [3.634, 2.302, 12.348], [6.736, 7.377, 5.354], [9.619, 3.846, 13.082], [4.384, 8.617, 5.316], [4.37, 9.854, 7.862], [7.867, 9.175, 13.447], [9.681, 3.698, 10.465], [10.479, 4.312, 11.753], [8.979, 3.137, 5.891], [7.012, 10.777, 15.655], [10.008, 3.449, 8.926], [0.218, 4.843, 15.861], [7.125, 2.702, 16.668], [3.811, 3.655, 21.883], [1.993, 7.282, 19.236], [9.054, 2.244, 21.398], [3.813, 2.282, 23.358], [2.064, 4.773, 21.581], [7.834, 7.844, 16.535], [0.312, 3.658, 21.879], [7.316, 3.327, 19.707], [5.509, 2.071, 19.248], [10.135, 8.12, 17.423], [5.56, 2.244, 21.397], [3.809, 7.542, 23.329], [3.88, 6.239, 19.221], [0.373, 8.715, 19.738], [3.865, 2.152, 15.742], [2.066, 10.029, 21.569], [5.593, 7.399, 19.317], [9.239, 1.768, 15.231], [7.312, 5.103, 23.402], [0.358, 6.077, 19.555], [3.808, 5.1, 23.404], [0.315, 8.913, 21.85], [5.56, 6.251, 22.967], [9.06, 4.77, 21.587], [5.441, 11.159, 17.738], [3.818, 10.339, 23.388], [9.065, 0.988, 22.975], [0.438, 9.85, 18.063], [5.56, 4.77, 21.592], [0.314, 5.103, 23.396], [7.314, 8.909, 21.854], [3.567, 4.656, 18.058], [0.311, 7.542, 23.321], [5.557, 7.498, 21.375], [3.72, 3.388, 19.774], [0.31, 4.6, 18.164], [5.569, 10.027, 21.572], [2.064, 7.502, 21.371], [3.55, 9.968, 15.667], [3.909, 5.088, 16.177], [7.309, 2.285, 23.359], [0.316, 10.34, 23.388], [0.314, 2.284, 23.349], [9.043, 1.8, 19.319], [3.816, 8.91, 21.851], [7.309, 7.543, 23.33], [7.466, 4.367, 17.904], [6.98, 6.04, 19.054], [9.06, 10.645, 17.851], [5.38, 3.713, 17.936], [9.056, 7.499, 21.372], [7.318, 10.34, 23.393], [7.292, 8.688, 19.568], [6.701, 5.426, 16.215], [7.223, 0.864, 19.359], [2.063, 6.251, 22.96], [1.887, 5.969, 17.595], [7.309, 3.656, 21.885], [9.253, 3.21, 17.936], [3.85, 9.87, 18.047], [9.061, 6.25, 22.962], [3.829, 8.701, 19.75], [9.1, 5.682, 17.664], [5.567, 0.988, 22.976], [2.068, 2.246, 21.396], [9.708, 6.805, 16.018], [9.064, 10.028, 21.57], [2.067, 0.988, 22.974], [5.447, 8.614, 17.702], [2.065, 2.045, 19.328], [7.101, 9.992, 17.786], [2.164, 8.708, 17.804], [3.549, 4.992, 12.014], [9.355, 7.311, 12.72], [8.507, 1.041, 12.43], [9.007, 7.26, 19.191], [3.264, 6.955, 13.792], [9.01, 9.186, 11.205], [0.394, 3.367, 19.82], [2.172, 5.789, 15.248], [5.857, 9.669, 14.191], [7.391, 4.313, 12.869], [3.568, 10.127, 12.807], [0.306, 2.944, 14.68], [7.638, 6.315, 11.732], [1.975, 3.388, 17.794], [1.571, 0.947, 14.792], [2.134, 0.74, 17.39], [6.908, 2.672, 14.23], [5.337, 3.671, 15.529], [3.728, 0.874, 19.462], [1.975, 9.278, 14.006]]}, "run_times": ["melt and quench of 2 cells with the learned potential PET-MAD, 64 runs (164 atoms): 2,050 to 5,884 s each on 4 vCPUs (AMD EPYC, Intel Xeon).", "r²SCAN relaxation in VASP, 128 runs (164 atoms): 921 to 14,231 s each on 16 vCPUs (AMD EPYC, Intel Xeon).", "HSE06 single point in VASP, 4 runs (164 atoms): 1,206 to 1,840 s each on 16 vCPUs (AMD EPYC)."]}